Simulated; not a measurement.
{"formula": "SrCu3Zn", "space_group": "Imma", "property": "orbital make-up of the electronic states", "method": {"name": "r²SCAN, with Löwdin's projections of the states", "program": "our DFT code", "known_error": "In our tests on 61 crystals, our DFT code and VASP agreed within 0.05 eV on a centre and 1 point on a share nine times in ten, but another choice of orbitals often changes a share by 10 to 60% of itself, and typically moves a centre by 0.1 eV, or by 0.3 for an early metal's d and 0.7 for a metal's p."}, "notes": ["Our DFT code projects the states on free atoms' orbitals, made orthogonal by Löwdin's method, and our own script averages over energy, so counts and shares are approximate.", "A shell's centre is the mean energy of the middle 80% of its filled states, over all its element's atoms, and its marks are the means around their 10% and 90% points. Its count includes its share of the bonds, so a formally empty shell has one too.", "In our tests against measurement (in arXiv:1505.05245 and arXiv:2007.11150), r²SCAN put the d states of Zn and Cd 1.6 to 3.2 eV too high.", "Energies are from the Fermi level, and states are counted down to −12 eV, or −17 for Zn 3d. A shell may have gaps between its marks, so its centre is a mean and needn't be a level. Weight in a distant band can pull a mark far out, and the centre too.", "Densities of states are of both spins, and are converged to about 5%, except beside narrow peaks and in dips. Those at the Fermi level are averaged over about 0.1 eV, so beside a steep edge they take in its tail.", "The empty d shell of Sr is projected on for the shares, and not for the counts.", "The d shell of Sr is wide enough to take in part of the neighbours' states, so its weight at the Fermi level can be too high."], "caution": "Some of these results are doubtful; see the notes after them.", "values": {"filled_shells": {"Cu 3d": {"electrons_per_atom": 9.8, "centre_eV": -3.12, "lower_mark_eV": -4.2, "upper_mark_eV": -2.3}, "Zn 3d": {"electrons_per_atom": 10.0, "centre_eV": -7.47, "lower_mark_eV": -7.7, "upper_mark_eV": -7.2}}, "states_at_the_fermi_level_per_eV_per_atom": 0.45, "mean_states_per_eV_per_atom_in_ranges_from_the_fermi_level": {"−1.5 to 0 eV": 0.35, "−0.3 to 0 eV": 0.42, "0 to 0.3 eV": 0.4, "0 to 1.5 eV": 0.46}, "shares_at_the_fermi_level_percent": {"Sr 4d": 31, "Cu 3d": 14, "Zn 3d": 1, "the rest": 55}, "states_at_the_fermi_level_per_eV_per_atom_of_its_element": {"Sr 4d": 0.69, "Cu 3d": 0.1, "Zn 3d": 0.012}}, "structure": {"cell": {"a": 4.957, "b": 9.098, "c": 8.359}, "sites": [["Sr", "4e", 0, 0.25, 0.4417], ["Cu", "4e", 0, 0.25, 0.829], ["Cu", "8g", 0.25, 0.5321, 0.25], ["Zn", "4a", 0, 0, 0]], "relaxed_in": "r²SCAN", "starting_structure": "a calculated one from the Alexandria database"}, "ground_state": {"method": "r²SCAN", "program": "our DFT code", "energy_above_hull_meV_per_atom": 52, "magnetic_order": "none"}, "notes_on_the_results": {"notes": ["Within 1.5 eV of the Fermi level the density of states, per eV and atom and averaged over about 0.1 eV, is highest (0.53) at +1.20 eV. Within 1.5 eV of the Fermi level it is lowest (0.27) at −0.85 eV.", "The rest of the states lies in shells that aren't named, such as most elements' outer s, or in no orbital, as between the atoms. At the Fermi level it is so large that the named shells are a poor description. Most metals' empty p shells aren't projected on, so their neighbours' counts and shares take in part of that weight."]}, "run_times": {"this_property": ["Our DFT code, r²SCAN single point with density of states, 2 runs (10 atoms, 8×8×8 k-mesh, 15×15×15 k-mesh for the density of states): 83 to 98 s each on 16 vCPUs (Intel Xeon).", "Of these, the runs added for the analysis of the shells (methods run: r²SCAN) used 26 vCPU-minutes.", "Of these, the runs added for the analysis of the Fermi level (methods run: r²SCAN) used 22 vCPU-minutes.", "A calculation may also rest on runs that weren't added for it."]}}